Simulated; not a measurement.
{"formula": "GaP0.107As0.893", "space_group": "P6_3mc", "property": "random alloy", "of": {"alloy": "GaP1-xAsx", "x": 0.893}, "method": {"name": "r²SCAN on a special quasirandom cell of 112 atoms, at 0 K and without the entropy of mixing; the gap is HSE06's without spin–orbit coupling, self-consistent on one k-point, plus what a dense mesh adds in the end members, and with degenerate band edges averaged", "program": "The DFT code, and icet 4.0 for the arrangement", "known_error": "In our tests on 14 alloys of tetrahedral semiconductors, the gap (with spin–orbit coupling, where that was calculated) was on average 0.2 eV narrower than the measured one (mostly at low temperature); outside the nitrides the bowing was on average 0.1 eV off, and usually too small; and six alloys' interaction parameters lay on average 0.03 eV from those fitted to phase diagrams, usually above."}, "notes": ["A point with no name holds a band edge of an end member, and in the alloy may lie on a valley's slope.", "The distances are means over each shared site's 4 nearest atoms.", "Coordinates of k are in the reciprocal axes of the conventional cell."], "values": {"band_gap_eV": 1.49, "band_gap_with_spin_orbit_eV": 1.39, "gap_type": "direct", "valence_top_at": "Γ", "conduction_bottom_at": "Γ", "gaps_to_the_conduction_edge_at_other_points_eV": {"near k = (0.45, 0, 0.33)": 1.78}, "end_members_gaps_in_this_structure_eV": {"GaP": 2.17, "GaAs": 1.35}, "mixing_energy_meV_per_atom": 2.3, "interaction_parameter_eV_per_shared_site": 0.049, "formation_energy_eV_per_atom": -0.448, "density_g_per_cm3": 5.17, "volume_Å3_per_atom": 22.46, "volume_above_vegards_law_percent": 0.0, "mean_nearest_neighbour_distances_Å": {"Ga–P": 2.39, "Ga–As": 2.45}}, "structure": {"cell": {"a": 3.977, "c": 6.56}, "sites": [["Ga", "2b", "1/3", "2/3", 0], [{"P": 0.107, "As": 0.893}, "2b", "1/3", "2/3", 0.3739]], "relaxed_in": "r²SCAN", "starting_structure": "one between the relaxed GaP and GaAs, both begun in the structure of GaP, which is a calculated one from the Open Quantum Materials Database"}, "ground_state": {"method": "r²SCAN", "program": "dft", "energy_above_hull_meV_per_atom": 13}, "notes_on_the_results": {"notes": ["The gap with spin–orbit coupling is HSE06's, less the 0.10 eV that the coupling takes from r²SCAN's gap in this cell.", "Among measured and predicted phases the hull is of GaAs (F-43m) and GaP (F-43m), and lies 11 meV per atom below the end members in this structure, from which the mixing energy is taken.", "The structure is the supercell's average, in GaP's symmetry, and the atoms lie up to 0.09 Å from its sites. A learned potential took the relaxation's first steps, and DFT finished it.", "The formation energy is relative to α-Ga, black P (measured enthalpies usually start from red P or else from white P, which lies higher) and black As (not its usual form)."]}, "run_times": {"this_property": ["r²SCAN single point, 2 runs (4 atoms): 3 s (600 k-points) and 4 s (144 k-points, spin-polarised) on 4 vCPUs.", "r²SCAN relaxation (4 atoms, 144 k-points, 4 steps): 3 s on 4 vCPUs (Intel Xeon 6975P-C).", "r²SCAN single point with band energies, 3 runs (4 atoms, 144 k-points): from 8 s (bands at 88 k-points) to 8 s (bands at 15 k-points) on 4 vCPUs, summing to 24 s.", "The learned potential PET-MAD, first guess at the structure, which DFT may not use (4 atoms): 12 s on 4 vCPUs (AMD EPYC).", "r²SCAN single point, 4 runs (4 atoms): from 7 s (144 k-points, spin-polarised) to 15 s (224 k-points) on 4 vCPUs (Intel Xeon), summing to 39 s.", "r²SCAN relaxation (4 atoms, 320 k-points, 4 steps): 7 s on 4 vCPUs (Intel Xeon).", "r²SCAN relaxation (112 atoms, 2×2×2 k-mesh, 5 steps): 4.0 min on 16 vCPUs (Intel Xeon).", "r²SCAN single point with band energies, 4 runs (4 atoms): from 4 s (28 k-points, bands at 3 k-points) to 7 s (320 k-points, bands at 128 k-points) on 4 vCPUs (Intel Xeon), summing to 22 s.", "r²SCAN single point with band energies (112 atoms, 1 k-point, bands at 7 k-points): 3.3 min on 16 vCPUs (Intel Xeon).", "The learned potential PET-MAD, relaxations of the shaken end members, with the choice of their supercell (112 atoms): 56 s on 4 vCPUs (AMD EPYC).", "HSE06 single point with band energies, 4 runs (4 atoms, bands at 3 k-points): from 8 s (28 k-points) to 34 s (196 k-points) on 16 vCPUs, summing to 80 s.", "icet and the learned potential PET-MAD, search for a special quasirandom structure, and its relaxation to start DFT from (112 atoms): 43 s on 4 vCPUs (AMD EPYC).", "r²SCAN+SOC single point with band energies, 2 runs (4 atoms, 28 k-points, bands at 3 k-points): 10 to 14 s each on 4 vCPUs (Intel Xeon).", "r²SCAN+SOC single point with band energies (112 atoms, 1 k-point, bands at 1 k-point): 4.6 min on 16 vCPUs (Intel Xeon).", "HSE06 single point with unfolded bands (112 atoms, 1 k-point, bands at 2 k-points): 48 min on 32 vCPUs (Intel Xeon).", "Together these used 29 vCPU-hours.", "Its runs, timed or not, include those on its pure end members."]}}